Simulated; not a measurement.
{"material": "amorphous Ge₄₅Te₃₉Se₁₆", "family": "selector and phase-change alloys", "design": {"base": "Ge", "second": "Se", "second_percent": 16, "third": "Te", "third_percent": 39, "fourth": null, "fourth_percent": 0}, "nominal_atomic_percent": {"Ge": 45.0, "Se": 16.0, "Te": 39.0}, "method": "One cell of this glass, which learned potentials quenched from the melt and DFT then relaxed. One cell's values scatter about the glass's. The melts were cooled under a load, which was chosen to bring six trial glasses near their measured densities. So fast a quench leaves more disorder than a real glass has, and the composition may really crystallise or unmix. VASP then calculated the cells in r²SCAN+rVV10 at one k-point, without spin. A cell counts as relaxed if no force is over 0.15 eV/Å. A learned potential proposes how the ions follow a strain or a field, and directions in which it slides are pinned. That can leave one cell's modulus a fifth too high. The moduli are Voigt's averages, an upper bound. Neighbours are counted within 0.4 Å of the sum of their covalent radii but not across four-membered rings, and their means are over the atoms. The mean bond length averages each kind of bond's median. The formation energy is from the elements' crystals and molecules, whose runs had their own cutoff and k-meshes, with no correction. The electrons' responses are plain r²SCAN's. The spectrum is of independent electrons on a finer mesh, with the empty bands raised by HSE06's shift. Tauc's line is fitted where α is 100,000 to 400,000 per cm. The index is at 1550 nm, from that spectrum alone. The index leaves out the defects' absorption, below the Tauc gap or under 0.25 eV in r²SCAN. A nearly gapless cell's index can be a fifth from the others'.", "check_against_measurements": {"summary": "Against measurements on chalcogenide films and glasses, this method's mean error, and its root-mean-square error in a change, were: density 3% low and 4% (32 cases, and 1 with no value); Young's modulus 14% low and 20% (32 cases); index 7% high and 11% (18 cases); dielectric constant κ 4% high and 24% (8 cases, and 2 with no value); Tauc gap 22% low and 29% (27 cases). Over amorphous materials of all sorts, they were 1% high and 2% for 50 bond lengths, and 1% high and 13% for 53 coordination numbers. Between like materials the Tauc gap did no better than predicting no change. There were too few cases to judge dielectric constant κ. No formation energy or thermal conductivity was compared.", "properties": {"density": {"bar": "met", "least_change_taken_as_resolved": "10%"}, "Young's modulus": {"bar": "missed, with an error in a change of 20%, against a bar of 13% and 44% for predicting no change", "least_change_taken_as_resolved": "22%"}, "refractive index": {"bar": "missed, with an error in a change of 11%, against a bar of 3.5% and 22% for predicting no change", "least_change_taken_as_resolved": "13%"}, "mean bond length": {"bar": "missed, with an error in a change of 2.7% among films, against a bar of 2% and 22% for predicting no change", "least_change_taken_as_resolved": "4%"}, "mean coordination number": {"bar": "missed, with an error in a change of 13% (15% among films), against a bar of 10% and 69% for predicting no change", "least_change_taken_as_resolved": "17%"}}, "failed": {"Tauc gap, between like materials": "an error in a change of 29%, against a bar of 9% and 24% for predicting no change"}}, "atoms_in_the_cell": {"Ge": 45, "Se": 16, "Te": 39}, "density_g_per_cm3": 5.145, "youngs_modulus_gpa": 24.518, "mean_coordination": 2.9, "mean_bond_length_angstrom": 2.618, "formation_energy_ev_per_atom": -0.013, "static_dielectric_constant": 19.438, "refractive_index": 3.897, "tauc_gap_ev": 0.759, "bulk_modulus_gpa": 18.45, "shear_modulus_gpa": 9.589, "electronic_dielectric_constant": 12.278, "hse06_gap_between_levels_at_gamma_ev": 1.063, "failures": [], "structure_from_the_learned_potential": {"cubic_cell_side_angstrom": 14.47, "positions_angstrom": {"Ge": [[8.073, 14.268, 12.069], [13.718, 13.633, 9.057], [1.925, 11.349, 9.8], [6.703, 0.72, 4.723], [3.386, 6.314, 0.499], [2.959, 13.529, 9.185], [0.881, 0.452, 2.605], [2.375, 14.044, 0.534], [5.627, 10.563, 9.274], [11.853, 2.525, 4.313], [3.976, 3.667, 9.523], [5.193, 7.199, 4.084], [4.32, 5.303, 2.55], [5.027, 11.965, 0.176], [9.719, 6.936, 11.516], [0.303, 4.778, 2.119], [2.516, 10.014, 1.58], [13.783, 9.705, 11.697], [6.11, 6.816, 7.699], [10.384, 1.228, 1.457], [1.388, 4.635, 12.429], [9.342, 2.011, 6.84], [12.082, 7.608, 8.805], [11.502, 4.085, 14.164], [6.932, 6.818, 13.525], [5.502, 0.872, 6.994], [13.161, 2.66, 8.172], [2.783, 7.917, 9.008], [8.255, 7.838, 8.38], [2.069, 12.278, 5.295], [7.627, 5.499, 1.072], [10.194, 7.401, 5.119], [8.516, 8.922, 2.141], [13.844, 5.964, 9.403], [13.18, 13.815, 5.221], [0.363, 8.923, 2.389], [10.604, 11.809, 0.391], [12.074, 0.075, 12.632], [5.138, 13.634, 3.291], [6.901, 1.305, 8.99], [3.951, 14.44, 11.348], [11.455, 7.687, 0.565], [10.003, 13.973, 7.037], [9.134, 12.23, 3.107], [14.441, 6.762, 5.531]], "Se": [[8.254, 3.197, 8.657], [7.625, 6.915, 3.18], [2.453, 11.677, 14.206], [8.293, 2.536, 4.746], [1.808, 3.357, 10.353], [4.777, 14.396, 0.924], [2.266, 0.723, 12.857], [10.056, 6.226, 8.908], [7.172, 10.745, 2.6], [11.245, 3.489, 6.605], [12.669, 4.081, 10.142], [8.093, 13.847, 9.574], [1.178, 0.408, 8.35], [10.989, 0.011, 4.607], [4.604, 13.143, 7.523], [3.762, 5.066, 13.008]], "Te": [[7.818, 12.954, 5.625], [1.925, 8.071, 4.487], [12.512, 8.418, 6.335], [10.175, 2.035, 13.187], [12.123, 6.165, 12.723], [5.754, 12.616, 12.097], [12.326, 13.816, 0.904], [10.107, 4.933, 1.742], [14.304, 1.694, 5.225], [13.663, 2.907, 0.682], [10.196, 12.529, 12.221], [5.545, 2.133, 11.15], [2.338, 3.785, 3.386], [0.984, 9.807, 7.992], [12.95, 5.5, 3.807], [3.582, 2.598, 7.174], [8.234, 14.101, 1.345], [9.023, 8.624, 14.01], [2.954, 0.286, 4.4], [6.045, 3.527, 1.674], [10.868, 9.205, 3.214], [3.826, 11.026, 3.613], [7.483, 9.008, 10.548], [0.013, 12.385, 3.434], [9.06, 9.42, 6.534], [14.45, 12.42, 11.288], [12.796, 10.07, 14.247], [5.948, 5.224, 5.726], [0.755, 6.862, 0.561], [12.892, 12.082, 7.143], [11.753, 0.735, 9.555], [0.949, 7.051, 11.119], [4.496, 8.664, 0.447], [4.871, 9.008, 7.125], [8.18, 4.872, 12.219], [3.572, 9.735, 11.017], [0.941, 5.273, 7.423], [11.519, 9.667, 10.238], [5.12, 5.979, 9.995]]}}, "structure_relaxed_by_dft": {"cubic_cell_side_angstrom": 14.532, "positions_angstrom": {"Ge": [[8.102, 14.246, 12.028], [13.785, 13.713, 9.126], [1.938, 11.388, 9.823], [6.714, 0.858, 4.696], [3.367, 6.349, 0.564], [2.97, 13.584, 9.205], [0.927, 0.544, 2.645], [2.368, 14.072, 0.539], [5.651, 10.656, 9.271], [11.891, 2.543, 4.363], [3.975, 3.735, 9.643], [5.254, 7.222, 4.217], [4.286, 5.359, 2.655], [5.104, 11.999, 0.171], [9.782, 7.008, 11.59], [0.229, 4.814, 2.06], [2.557, 10.042, 1.621], [13.923, 9.707, 11.7], [6.178, 6.822, 7.809], [10.459, 1.123, 1.419], [1.333, 4.734, 12.53], [9.436, 1.981, 6.908], [12.147, 7.612, 8.798], [11.46, 4.076, 14.178], [6.944, 6.828, 13.599], [5.533, 0.977, 7.01], [13.247, 2.665, 8.256], [2.83, 7.946, 8.911], [8.304, 7.917, 8.418], [2.067, 12.468, 5.392], [7.646, 5.537, 1.103], [10.261, 7.387, 5.108], [8.537, 8.993, 2.179], [13.867, 5.935, 9.422], [13.237, 13.901, 5.261], [0.365, 8.966, 2.438], [10.632, 11.818, 0.335], [12.112, 0.038, 12.652], [5.209, 13.651, 3.271], [6.906, 1.341, 9.03], [3.95, 14.524, 11.365], [11.502, 7.757, 0.539], [10.008, 13.983, 7.126], [9.107, 12.304, 3.277], [14.451, 6.721, 5.512]], "Se": [[8.353, 3.184, 8.722], [7.644, 6.969, 3.174], [2.524, 11.673, 14.278], [8.463, 2.539, 4.773], [1.809, 3.394, 10.49], [4.786, 14.434, 0.903], [2.254, 0.676, 12.908], [10.082, 6.301, 8.972], [7.173, 10.79, 2.712], [11.328, 3.509, 6.676], [12.7, 4.055, 10.239], [8.07, 13.873, 9.539], [1.182, 0.417, 8.377], [11.04, 0.03, 4.684], [4.62, 13.278, 7.493], [3.703, 5.019, 13.166]], "Te": [[7.767, 13.113, 5.649], [1.907, 8.053, 4.517], [12.574, 8.426, 6.328], [10.163, 1.977, 13.214], [12.157, 6.201, 12.788], [5.714, 12.645, 12.102], [12.435, 13.792, 0.832], [10.074, 4.748, 1.75], [14.382, 1.702, 5.28], [13.667, 2.939, 0.608], [10.249, 12.534, 12.207], [5.559, 2.164, 11.203], [2.263, 3.769, 3.319], [1.12, 9.919, 7.907], [12.921, 5.499, 3.774], [3.604, 2.685, 7.29], [8.312, 14.031, 1.307], [9.004, 8.694, 14.099], [3.056, 0.354, 4.362], [6.013, 3.604, 1.749], [10.918, 9.27, 3.235], [3.76, 11.053, 3.738], [7.575, 9.194, 10.564], [0.062, 12.522, 3.446], [9.028, 9.408, 6.459], [14.509, 12.488, 11.346], [12.849, 10.046, 14.23], [6.186, 5.248, 5.811], [0.761, 6.952, 0.559], [13.017, 12.148, 7.178], [11.778, 0.747, 9.58], [0.911, 7.121, 11.091], [4.573, 8.683, 0.516], [4.924, 9.027, 7.152], [8.279, 4.911, 12.317], [3.589, 9.693, 10.975], [0.842, 5.194, 7.4], [11.653, 9.698, 10.205], [5.168, 6.029, 10.116]]}}, "run_times": ["melt and quench on a learned NEP in LAMMPS, and an anneal on PET-MAD-S 1.6, 6 runs (100 atoms): 744 to 961 s each on 4 vCPUs (Intel Xeon).", "r²SCAN+rVV10 relaxation in VASP, 5 runs (100 atoms): 601 to 1,015 s each on 16 vCPUs (AMD EPYC).", "r²SCAN response to a field in VASP, 2 runs (100 atoms): 2,320 to 3,292 s each on 16 vCPUs (AMD EPYC, Intel Xeon).", "r²SCAN+rVV10 force constants in VASP, 2 runs (100 atoms): 436 to 627 s each on 16 vCPUs (AMD EPYC, Intel Xeon).", "r²SCAN+rVV10 elastic constants in VASP, 5 runs (100 atoms): 1,027 to 1,802 s each on 16 vCPUs (AMD EPYC).", "HSE06 levels in VASP, 3 runs (100 atoms): 155 to 233 s each on 16 vCPUs (AMD EPYC).", "r²SCAN optical spectrum in VASP, 3 runs (100 atoms): 559 to 793 s each on 16 vCPUs (AMD EPYC, Intel Xeon).", "r²SCAN response to a field in VASP, with no result: 152 s on 16 vCPUs (AMD EPYC)."]}